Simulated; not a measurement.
{"formula": "SiTeS", "space_group": "P2_1/c", "property": "Seebeck coefficient against doping and temperature", "of": {"carriers": "holes"}, "method": {"name": "Boltzmann equation at a constant relaxation time, on HSE06's bands with spin–orbit coupling, as our own script fitted them to its levels and r²SCAN's", "program": "The DFT code and BoltzTraP2 26.3.1"}, "notes": ["BoltzTraP2 interpolated the bands from 380 k-points that symmetry leaves distinct, and misses further points near the edges by about 2 meV.", "Each mass is that of one parabolic band with as many holes and the same conductivity or Seebeck coefficient.", "The values without an axis are for grains of all orientations side by side. In so low a symmetry the axes are the conductivity's principal ones, which are found anew at each doping and temperature.", "While one sign of carrier conducts, the coefficient depends on how the relaxation time changes with energy, and not on its length. The second set of values has scattering in proportion to the density of states, which in doped crystals missed measurements by more, nearly always falling short, and sometimes had the wrong sign.", "Doping only moves the Fermi level in the static crystal's bands, which is crude at 10²¹ per cm³. Phonon drag and polarons are left out, and whether the crystal can be so doped or so heated isn't calculated.", "The remaining notes are on the crystal's structure and ground state.", "The gap in r²SCAN+rVV10 is typically 20 to 30% too narrow, by our tests."], "caution": "Some of these results are doubtful; see the notes after them.", "structure": {"cell": {"a": 7.453, "b": 7.688, "c": 6.668, "beta": 113.81}, "sites": [["Si", "4e", 0.1302, 0.1245, 0.1346], ["Te", "4e", 0.2853, 0.1142, 0.5475], ["S", "4e", 0.1845, 0.6217, 0.5176]], "relaxed_in": "r²SCAN+rVV10", "starting_structure": "a calculated one, made by putting other elements into a structure from the Materials Project or the Crystallography Open Database and relaxing it with the learned potential PET-OMat"}, "values": {"net_doping_per_cm3": [1e+18, 1e+19, 1e+20, 1e+21], "seebeck_coefficient_microvolt_per_K": {"300 K": [682, 484, 288, 115], "600 K": [761, 562, 365, 172], "900 K": [798, 599, 401, 204]}, "seebeck_coefficient_with_scattering_by_density_of_states_microvolt_per_K": {"300 K": [618, 421, 228, 67], "600 K": [720, 522, 325, 144], "900 K": [783, 585, 388, 201]}, "seebeck_coefficient_by_axis_microvolt_per_K": {"best conducting": {"300 K": [684, 485, 289, 108], "600 K": [755, 557, 359, 166], "900 K": [790, 592, 393, 197]}, "second": {"300 K": [682, 484, 289, 118], "600 K": [762, 564, 366, 172], "900 K": [797, 598, 400, 202]}, "third": {"300 K": [676, 478, 285, 126], "600 K": [770, 572, 375, 185], "900 K": [814, 616, 418, 223]}}, "conductivity_over_relaxation_time_1e18_per_ohm_m_s": {"300 K": [0.011, 0.11, 1.1, 8.2], "600 K": [0.0072, 0.072, 0.71, 6.2], "900 K": [0.0056, 0.056, 0.55, 5.1]}, "conductivity_over_relaxation_time_by_axis_1e18_per_ohm_m_s": {"best conducting": {"300 K": [0.016, 0.16, 1.5, 12], "600 K": [0.01, 0.1, 1.0, 8.6], "900 K": [0.0076, 0.076, 0.75, 6.8]}, "second": {"300 K": [0.01, 0.1, 0.99, 7.8], "600 K": [0.0069, 0.069, 0.68, 6.0], "900 K": [0.0053, 0.053, 0.53, 4.8]}, "third": {"300 K": [0.0069, 0.069, 0.66, 5.0], "600 K": [0.0047, 0.047, 0.46, 4.2], "900 K": [0.0039, 0.039, 0.38, 3.6]}}, "fermi_level_below_the_valence_band_top_eV": {"300 K": [-0.15, -0.09, -0.03, 0.05], "600 K": [-0.35, -0.24, -0.12, 0.02], "900 K": [-0.58, -0.4, -0.22, -0.03]}, "conductivity_mass_in_electron_masses": {"300 K": [2.6, 2.6, 2.7, 3.4], "600 K": [3.9, 3.9, 4.0, 4.5], "900 K": [5.0, 5.0, 5.1, 5.6]}, "seebeck_mass_in_electron_masses": {"300 K": [4.3, 4.3, 4.3, 4.3], "600 K": [4.0, 4.0, 3.9, 3.7], "900 K": [3.5, 3.5, 3.5, 3.3]}, "highest_power_factor_over_relaxation_time_1e10_W_per_m_K2_s": {"300 K": 12, "600 K": 19, "900 K": 21}, "doping_at_that_power_factor_per_cm3": {"300 K": 5e+20, "600 K": 9e+20, "900 K": 1e+21}, "seebeck_coefficient_at_that_power_factor_microvolt_per_K": {"300 K": 167, "600 K": 184, "900 K": 204}, "gap_of_these_bands_eV": 2.63}, "ground_state": {"method": "r²SCAN+rVV10", "program": "dft", "energy_above_hull_meV_per_atom": 28, "magnetic_order": "none"}, "notes_on_the_results": {"notes": ["The bands are r²SCAN's, corrected by a fit to HSE06's own levels at 39 k-points. Near the edges the fit misses a point that is left out of it by about 5 meV, on average.", "The bands have a gap of 2.63 eV, against a gap of 2.15 eV in r²SCAN with spin–orbit coupling.", "Within 0.3 eV of their top, the valence bands have maxima at a point near k = (0.08, 0.27, −0.18) (4 valleys), at a point near k = (0.55, 0.12, −0.45) (one valley, 0.06 eV lower), at the zone-boundary point k = (0.5, 0, −0.5) (one valley, 0.08 eV lower) and at a point near k = (0.38, 0, −0.37) (2 valleys, 0.27 eV lower). Here k is in the reciprocal axes of the conventional cell. Valleys with a barrier of under 15 meV between them count as one.", "The highest power factor is sought among the dopings of 10¹⁷ to 10²¹ per cm³ that give the coefficient the carriers' own sign, and leave the Fermi level within 0.5 eV of the gap. At 900 K it is still rising at one of those limits.", "The remaining notes are on the crystal's structure and ground state.", "The crystal's relaxation moved far from the starting structure."], "on_the_method": {"known_error": "In our only tests with gaps over 1 eV in r²SCAN, on three oxides and TiCoSb, whose gaps reach 2.2 eV, it fell short of all 14 measured coefficients, typically by a third."}}, "run_times": {"this_property": ["r²SCAN single point, 2 runs (12 atoms): 10 s (36 k-points) and 18 s (120 k-points) on 4 vCPUs (Intel Xeon).", "r²SCAN single point with band energies, 5 runs (12 atoms, 36 k-points): from 7 s (bands at 15 k-points) to 19 s (bands at 76 k-points) on 4 vCPUs, summing to 61 s.", "r²SCAN single point with band energies (12 atoms, 36 k-points, bands at 15 k-points): 3 s on one H100 GPU.", "r²SCAN+SOC single point with band energies, 7 runs (12 atoms, 36 k-points): from 12 s (bands at 9 k-points) to 43 s (bands at 101 k-points) on 16 vCPUs (AMD EPYC), summing to 3.4 min.", "Gaussian-process model of a hybrid's correction to the bands, 3 runs: 2 to 4 s each on 4 vCPUs (AMD EPYC), summing to 9 s.", "HSE06+SOC single point with band energies, 2 runs (12 atoms, 20 k-points, light settings): 2.8 min (bands at 12 k-points) and 4.1 min (bands at 18 k-points) on 16 vCPUs (AMD EPYC).", "BoltzTraP2, band interpolation and Boltzmann transport (12 atoms, 11 bands, 380 irreducible k-points): 7 s on 4 vCPUs (AMD EPYC).", "BoltzTraP2, band interpolation and search for valleys (12 atoms, 11 bands, 380 irreducible k-points): 5 s on 4 vCPUs (AMD EPYC).", "Together these used 2.9 vCPU-hours and 3 s of an H100."]}}